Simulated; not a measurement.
{"formula": "TlHgCl3", "space_group": "Pnma", "property": "relaxed structure and ground state", "method": {"name": "r²SCAN+rVV10", "program": "dft", "spin_orbit_shift_from": {"band gap": "r²SCAN+rVV10+SOC", "formation energy": "r²SCAN+rVV10+SOC"}, "in_general": "The crystal is relaxed with density functional theory in a plane-wave PAW code, using r²SCAN+rVV10, with spin. That is r²SCAN, a meta-GGA functional, with the nonlocal rVV10 term for dispersion forces. DFT starts from a learned potential's guess (PET-MAD or PET-OMat) where that lies near the starting structure, and from the starting structure too where the guess goes far. A few collinear magnetic orders are tried wherever a moment survives, and the relaxation keeps the starting symmetry unless such an order lowers it. All this is at 0 K, for perfectly ordered crystals, without zero-point energy, spin–orbit coupling or a Hubbard U."}, "structure": {"cell": {"a": 8.911, "b": 4.275, "c": 14.072}, "sites": [["Tl", "4c", 0.0601, 0.25, 0.1704], ["Hg", "4c", 0.3268, 0.25, 0.95], ["Cl", "4c", 0.2201, 0.25, 0.7909], ["Cl", "4c", 0.3441, 0.25, 0.5134], ["Cl", "4c", 0.4594, 0.25, 0.1044]], "relaxed_in": "r²SCAN+rVV10", "starting_structure": "a calculated one from the Materials Project", "before_relaxation": {"space_group": "Pnma", "cell": {"a": 9.248, "b": 4.37, "c": 14.073}, "sites": [["Tl", "4c", 0.048, 0.25, 0.1662], ["Hg", "4c", 0.3273, 0.25, 0.9534], ["Cl", "4c", 0.2277, 0.25, 0.7953], ["Cl", "4c", 0.3445, 0.25, 0.5162], ["Cl", "4c", 0.4571, 0.25, 0.1034]]}}, "values": {"volume_Å3_per_atom": 26.8, "density_g_per_cm3": 6.34, "formation_energy_eV_per_atom": -1.022, "cohesive_energy_eV_per_atom": 2.43, "band_gap_eV": 2.76, "least_direct_gap_eV": 2.76, "formation_energy_with_spin_orbit_eV_per_atom": -0.979, "band_gap_with_spin_orbit_eV": 2.73, "magnetic_order": "none"}, "notes_on_the_results": {"notes": ["Relaxed TlHgCl₃: space group Pnma, 20 atoms in the primitive cell, 26.80 Å³ per atom, 6.34 g/cm³", "Neighbours: Tl has 9 Cl at 3.19 to 3.68 Å. Hg has 6 Cl (2 at 2.43 to 2.47 and 4 at 2.77 to 2.96 Å, the nearest two 174° apart). Cl1 has 1 Hg at 2.43 Å and 4 Tl (2 at 3.33 and 2 at 3.36 Å). Cl2 has 2 Hg at 2.77 Å (101° apart) and 3 Tl (2 at 3.19 and 1 at 3.23 Å). Cl3 has 3 Hg (1 at 2.47 and 2 at 2.96 Å) and 2 Tl at 3.29 and 3.68 Å. The shortest Tl–Hg distance is 3.91 Å.", "Formation energy: −1.022 eV per atom, from hcp Tl (space group P6_3/mmc), solid Hg (space group R-3m) and Cl₂ molecules.", "Magnetism: no moments survive from a start with parallel spins.", "Band gap (r²SCAN+rVV10): 2.76 eV, direct, at the zone-boundary point k = (0, 0, 0.5). Here k is in the reciprocal axes of the conventional cell.", "Band gap in r²SCAN+rVV10, with spin–orbit coupling: 2.73 eV, against 2.76 eV without it. With it the gap is direct, or nearly so.", "In r²SCAN+rVV10 the coupling raises the formation energy by 0.043 eV per atom, to −0.979."]}, "run_times": {"this_calculation": ["r²SCAN+rVV10 single point, 2 runs (20 atoms): 18 s (12 k-points) and 31 s (16 k-points, spin-polarised) on 4 vCPUs (AMD EPYC).", "r²SCAN+rVV10 relaxation, 2 runs (20 atoms): 13 s (72 k-points, 2 steps) and 19 s (16 k-points, 10 steps) on 16 vCPUs (AMD EPYC).", "r²SCAN+rVV10 single point with band energies, 2 runs (20 atoms, 16 k-points): 9 s (bands at 17 k-points) and 17 s (bands at 60 k-points) on 16 vCPUs (AMD EPYC).", "r²SCAN+rVV10 single point with band energies (20 atoms, 16 k-points, bands at 9 k-points): 21 s on 4 vCPUs (AMD EPYC).", "r²SCAN+rVV10+SOC single point with band energies (20 atoms, 12 k-points, bands at 13 k-points): 21 s on 16 vCPUs (AMD EPYC).", "Together these used 26 vCPU-minutes."]}}